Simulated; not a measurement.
{"formula": "Y3Mn2Co7", "space_group": "R-3m", "property": "plasma frequency and Fermi velocity", "method": {"name": "r²SCAN", "program": "The DFT code and BoltzTraP2 26.3.1", "known_error": "In our tests on 28 metals, its plasma frequencies missed the measured ones by 13% in the median and were mostly too high, most of all in the magnets Fe and FeSn, at 1.7 and 2.6 times the measured."}, "notes": ["BoltzTraP2 interpolated the bands from 396 irreducible k-points. The sums over the Fermi surface are at 300 K, without spin–orbit coupling. The plasma frequency is Drude's, unscreened. All electrons are taken to have one mean free path λ, which isn't calculated. Correlations that make electrons heavier are left out.", "These are the figures of the magnetic order that is given, and can change much with that order.", "The remaining notes are on the crystal's structure and ground state.", "r²SCAN puts the magnetic metals Cr, Fe and Co too low in energy beside many of their compounds, so one that has been made can seem unstable, most of all where that element is among its competing phases.", "r²SCAN can give a metal moments that are too large, or that the real one lacks, and can choose the wrong order."], "values": {"plasma_frequency_eV": 2.87, "rms_fermi_velocity_1e5_m_per_s": 2.85, "resistivity_times_mean_free_path_1e-16_ohm_m2": 20.4, "lowest_plasma_frequency_eV": 2.5, "highest_plasma_frequency_eV": 3.04, "resistivity_times_mean_free_path_along_best_axis_1e-16_ohm_m2": 18.6, "resistivity_times_mean_free_path_along_worst_axis_1e-16_ohm_m2": 25.6, "spin_polarisation_of_current_percent": 41}, "structure": {"cell": {"a": 5.138, "c": 23.871}, "sites": [["Y", "3a", 0, 0, 0], ["Y", "6c", 0, 0, 0.1406], ["Mn", "6c", 0, 0, 0.3326], ["Co", "3b", 0, 0, 0.5], ["Co", "18h", 0.1677, 0.8323, 0.2487]], "relaxed_in": "r²SCAN", "starting_structure": "a calculated one from the Alexandria database"}, "ground_state": {"method": "r²SCAN", "program": "dft", "energy_above_hull_meV_per_atom": 35, "magnetic_order": "ferromagnetic"}, "notes_on_the_results": {"notes": ["The plasma frequency is 3.04 eV in the ab plane and 2.50 along c, with a root mean square of 2.87.", "The resistivity times λ is 18.6 × 10⁻¹⁶ Ω m² in the ab plane and 25.6 along c, with a harmonic mean of 20.4.", "The mean plasma frequency is 2.41 eV for the majority spin and 1.56 eV for the minority spin, which add in squares. In these sums the two spins have 0.14 and 0.45 states per eV and atom, with root-mean-square velocities of 4.85 and 1.78 × 10⁵ m/s. With one relaxation time, the current's spin polarisation is 41%, in favour of the majority spin."]}, "run_times": {"this_property": ["r²SCAN single point with band energies, 5 runs (12 atoms, 500 k-points, spin-polarised): from 19 s (bands at 58 k-points) to 52 s (bands at 320 k-points) on 16 vCPUs (AMD EPYC), summing to 3.0 min.", "BoltzTraP2, band interpolation and Boltzmann transport, 3 runs (12 atoms, 16 bands): from 7 s (58 irreducible k-points) to 11 s (396 irreducible k-points) on 4 vCPUs (AMD EPYC), summing to 26 s.", "Together these used 49 vCPU-minutes."]}}